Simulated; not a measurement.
{"formula": "MnNiAl2", "space_group": "P4/mmm", "property": "electric field gradients and quadrupole couplings", "method": {"name": "r²SCAN", "program": "our DFT code", "known_error": "In our tests on 74 crystals, none a known magnet or with a U, 83 quadrupole couplings lay typically 10% from the measured ones, but small ones can be far off, and in four salts with nearly degenerate d orbitals Fe's Mössbauer splittings were mostly 1.6 to 3 times too large."}, "notes": ["The gradients are for atoms at rest. Vzz is the tensor's principal value of largest size. A coupling is the size of eQVzz/h, for the isotope's tabulated quadrupole moment Q (Stone, IAEA, INDC(NDS)-0833, 2021).", "The gradient at Ni is less sure than the known error says. In our repeats of gradients over 0.3 × 10²¹ V/m² that passed our other checks, our DFT code's and VASP's sizes differed by over a quarter at 17 of 48 sites of Ni and 12 of 44 of Ir, against 4% of all others.", "The gradients are those of the magnetic state, whose order, uneven filling of the orbitals or slight distortion can give a site a gradient or an asymmetry that the structure's symmetry forbids. Where it makes a site's atoms differ, the largest is given. An NQR line leaves out the hyperfine field of that order, which would split it.", "The remaining notes are on the crystal's structure and ground state.", "r²SCAN can give a metal moments that are too large, or that the real one lacks, and can choose the wrong order."], "caution": "Some of these results are doubtful; see the notes after them.", "structure": {"cell": {"a": 2.796, "c": 6.497}, "sites": [["Mn", "1a", 0, 0, 0], ["Ni", "1b", 0, 0, 0.5], ["Al", "2h", 0.5, 0.5, 0.2702]], "relaxed_in": "r²SCAN", "starting_structure": "a calculated one from the Materials Project"}, "values": {"sites": {"Mn": {"Vzz_1e21_V_per_m2": 4.14, "asymmetry": 0.0, "isotope": "55Mn", "quadrupole_coupling_size_MHz": 33.0, "highest_NQR_line_MHz": 9.91}, "Ni": {"Vzz_1e21_V_per_m2": 1.39, "asymmetry": 0.0, "isotope": "61Ni", "quadrupole_coupling_size_MHz": 5.43, "highest_NQR_line_MHz": 2.72}, "Al": {"Vzz_1e21_V_per_m2": -0.39, "asymmetry": 0.0, "Vzz_axis": "along c", "isotope": "27Al", "quadrupole_coupling_size_MHz": 1.37, "highest_NQR_line_MHz": 0.41}}}, "ground_state": {"method": "r²SCAN", "program": "our DFT code", "energy_above_hull_meV_per_atom": 9, "magnetic_order": "ferromagnetic"}, "notes_on_the_results": {"notes": ["By Löwdin's projections, Al's p orbital along the axis of Vzz holds 0.88 electrons, and the two across it 0.82 each on average. These counts move charge from anions to cations, so they compare only between sites with like neighbours, and to about 0.03 electron. In our tests an imbalance of under 0.2 electron followed the gradient poorly.", "At Mn and Ni, a coarser mesh of k-points may change the gradient by up to a quarter, or by 0.04 × 10²¹ V/m² where it is small."]}, "run_times": {"this_property": ["Our DFT code, r²SCAN single point with electric field gradients, 2 runs (4 atoms, spin-polarised): 28 s (7,744 k-points) and 81 s (18,816 k-points) on 16 vCPUs (AMD EPYC).", "Our DFT code, r²SCAN single point (4 atoms, 4,332 k-points, spin-polarised): 65 s on 4 vCPUs (AMD EPYC).", "Together these used 33 vCPU-minutes."]}}